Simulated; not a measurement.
{"material": "amorphous SiO₂/largely crystalline HfO₂ with an oxide layer of 50% Dy and 50% Sm", "family": "dipole layers between amorphous silica and largely crystalline hafnia", "design": {"dopant": "Dy", "codopant": "Sm", "share": 50}, "added_cations_1e14_per_cm2": {"Dy": 3.63, "Sm": 3.63}, "method": "Learned potentials made this structure. NEP89 quenched the two films, and PET-MAD relaxed them, and then, with every mass set to 25 u, melted the middle of the stack at 5000 K, held it at 3200 K for 4.5 ps, cooled it to 1400 K in 9 ps and then to 100 K, and relaxed it. r²SCAN in our DFT code at 500 eV (PAW, Γ point, dipole correction) then relaxed it for up to 12 steps, towards 0.12 eV/Å. Atoms tagged 0 stayed where the potentials put them, and those tagged 2 moved as one body. The undoped stacks' and crystalline oxides' values were calculated beforehand in our DFT code, with the same PAW files. A threshold shift is the vacuum step of a blank, which is the same stack with a layer of HfO₂, less this stack's. The learned potential is poor for open 4f shells, so it melted Y in place of Dy, and only the DFT relaxation tells the two apart. There Dy is trivalent, with its 4f electrons held in the core, so their levels are left out of the gap. The learned potential is poor for open 4f shells, so it melted Y in place of Sm, and only the DFT relaxation tells the two apart. There Sm is trivalent, with its 4f electrons held in the core, so their levels are left out of the gap.", "check_against_measurements": "This method missed its check: for six elements, differences between mean shifts were 0.32 V off, where 0.25 was allowed and predicting no change gives 0.44. That supports a large change's direction, and not its size. The other quantities are unchecked. Measured with Dy alone, in other stacks: about −0.25 V from a 1 nm cap, of which an unknown share reached the interface (Van Elshocht et al., Journal of Vacuum Science and Technology B 27, 209, 2009). No measured shift was compared for Sm.", "limits": "There is no silicon channel, gate metal or fixed charge, and the layer was put at the interface by hand. The potentials have no explicit long-range electrostatics. PET-MAD's energies favour large dipoles more than r²SCAN's do, so it probably exaggerates differences between layers. The slab's free faces can set its gap. The melt's height is fixed by an assumed volume for each oxide, which the added thickness mostly repeats.", "note": "This is one small glass. Its step scatters from glass to glass by 0.6 to 1.2 V, depending on the layer, so only the mean of many is a prediction. A state's shares are as our DFT code divides it among the atoms, and another division would give other shares.", "caution": "Some of these results are doubtful; see the notes after them.", "zero_of_the_shifts": "The blank only adds HfO₂ to HfO₂, which should shift nothing, yet its vacuum step lies 0.26 ± 0.05 V from that of the stack with no layer, for an unknown cause. So the zero of these shifts is unsure by about that much, and those from the blank were mostly more negative than the measured ones.", "threshold_shift_of_all_cells_V": {"mean": -0.524, "standard_error": 0.077, "cells": 128, "mean_from_the_stack_with_no_layer": -0.259}, "r2SCAN": {"vacuum_step_hafnia_less_silica_eV": -0.969, "slab_gap_eV": 3.742, "highest_filled_state_shares": {"O": 0.93, "Si": 0.0, "Hf": 0.01, "Sm": 0.02, "Dy": 0.04}, "lowest_empty_state_shares": {"O": 0.6, "Si": 0.04, "Hf": 0.1, "Sm": 0.08, "Dy": 0.19}, "threshold_shift_V": -0.975, "largest_force_left_eV_per_angstrom": 0.12, "dopants": {"Dy": {"effective_coordination_number": 4.3, "oxygen_bond_angstrom": 2.218, "share_of_its_oxygens_on_Si": 0.71, "share_of_its_oxygens_on_Hf": 0.21}, "Sm": {"effective_coordination_number": 5.74, "oxygen_bond_angstrom": 2.35, "share_of_its_oxygens_on_Si": 0.36, "share_of_its_oxygens_on_Hf": 0.64}}, "Si_O_Si_bridges": 40, "oxygens_on_one_Si": 16, "O_O_bonds": 0}, "structure_from_the_learned_potentials": {"cell_angstrom": [10.5, 10.5, 29.0], "elements": "O O O O O Si Si O Si Si Si Si O O O O O O Si O O O Si O Si Si O Si Si O O O O O O Si O O O O Si O O O O Si Si Si O O O Si Si Si O O O O O O O Si O O O Si O O Si Si O O Hf Hf O Hf Hf O Hf O O O O O Hf O O O O Hf O O Hf Hf Hf Hf Hf O Hf O O Hf Hf O O O O O O O O Hf O O Hf O Hf O O O O O Hf O O Hf O O O O O Hf O O O O Hf O Hf O O O Hf O Sm O O O Dy Sm Sm Sm O O Dy O Dy O O O O O Dy O", "tags": "11100010101011010011110001001100010111001110101101010011110111000111000021212112221112111112212111112221211122222222222121111112212221112112122211111111111111111111", "positions_angstrom": [[7.147, 0.751, 9.273], [1.396, 7.681, 9.729], [8.967, 7.801, 12.167], [3.056, 2.138, 5.139], [9.836, 2.84, 7.431], [6.588, 8.017, 8.388], [8.908, 6.228, 11.647], [6.633, 6.939, 7.184], [2.825, 8.269, 9.229], [5.746, 5.693, 6.696], [6.637, 1.745, 10.472], [9.728, 3.36, 5.877], [7.907, 2.242, 11.326], [2.615, 9.31, 13.151], [7.892, 8.933, 8.233], [2.79, 0.993, 11.342], [4.562, 0.267, 6.306], [6.863, 2.815, 7.371], [6.02, 6.629, 11.214], [1.96, 5.206, 10.631], [5.596, 0.953, 11.461], [6.348, 7.542, 9.919], [1.737, 2.535, 5.972], [1.404, 1.349, 7.048], [3.181, 6.99, 6.551], [0.885, 6.151, 9.819], [0.522, 5.616, 8.38], [4.098, 9.515, 7.172], [8.759, 9.425, 12.045], [5.976, 7.292, 12.711], [2.936, 9.624, 8.324], [5.341, 8.984, 8.062], [10.031, 4.957, 6.002], [8.945, 9.849, 10.483], [1.696, 6.51, 6.15], [1.148, 1.076, 10.98], [3.494, 8.783, 10.653], [9.662, 5.385, 12.804], [3.284, 7.019, 8.186], [5.412, 4.876, 8.057], [2.699, 9.847, 11.632], [0.659, 1.596, 9.526], [3.413, 4.269, 12.647], [1.871, 3.975, 6.741], [0.352, 9.773, 18.476], [6.883, 3.196, 5.777], [0.988, 6.905, 16.24], [3.122, 5.616, 11.792], [3.531, 8.483, 6.05], [2.212, 3.022, 14.773], [0.426, 2.668, 5.016], [6.352, 6.62, 14.167], [5.512, 3.273, 8.171], [0.095, 1.511, 8.004], [9.899, 6.154, 10.416], [7.406, 5.735, 11.297], [0.377, 4.424, 18.447], [0.41, 2.024, 12.074], [6.562, 4.777, 5.647], [4.913, 10.218, 13.756], [7.388, 10.05, 12.664], [8.386, 10.264, 8.993], [9.449, 0.382, 7.906], [4.343, 6.039, 5.971], [8.344, 2.953, 5.169], [6.039, 0.484, 12.964], [5.706, 2.859, 9.711], [5.127, 6.874, 15.17], [0.892, 5.282, 6.842], [4.426, 1.811, 5.929], [4.299, 2.592, 7.352], [5.72, 2.302, 5.081], [7.339, 1.78, 23.554], [0.406, 2.924, 19.843], [2.086, 0.636, 23.973], [0.324, 8.229, 19.8], [3.838, 1.786, 23.553], [5.526, 9.429, 20.252], [8.954, 0.159, 18.544], [2.083, 5.89, 23.981], [0.336, 3.039, 21.974], [9.086, 8.329, 23.922], [5.616, 6.876, 19.75], [9.117, 6.972, 19.828], [3.722, 2.999, 19.861], [5.591, 0.636, 23.976], [3.677, 6.843, 18.046], [2.003, 7.008, 20.004], [2.024, 1.72, 20.271], [7.465, 2.976, 19.82], [9.29, 1.744, 19.804], [0.333, 5.565, 22.166], [3.834, 7.04, 23.551], [2.124, 0.363, 18.789], [9.086, 9.697, 22.444], [8.854, 5.28, 14.71], [7.254, 7.943, 19.905], [3.653, 4.272, 18.343], [8.999, 5.468, 18.416], [7.325, 4.382, 18.421], [9.084, 5.888, 23.984], [0.335, 1.782, 23.554], [5.587, 9.701, 22.448], [5.589, 3.651, 20.322], [5.586, 5.892, 23.98], [2.084, 9.491, 20.346], [9.291, 4.726, 16.524], [2.093, 4.287, 20.332], [7.338, 0.314, 22.156], [5.585, 3.078, 23.928], [9.087, 3.074, 23.936], [2.085, 9.703, 22.444], [2.083, 8.331, 23.917], [0.335, 8.291, 21.964], [7.336, 7.037, 23.553], [0.335, 0.318, 22.158], [9.086, 4.447, 22.461], [7.345, 3.037, 21.975], [5.582, 8.332, 23.923], [3.532, 9.451, 18.218], [3.837, 8.292, 21.965], [3.913, 1.498, 18.559], [2.166, 5.592, 18.564], [0.419, 7.084, 17.796], [1.754, 5.469, 16.411], [7.571, 8.602, 16.435], [5.778, 9.395, 16.329], [7.341, 8.286, 21.966], [3.835, 5.564, 22.168], [7.727, 7.321, 14.773], [3.839, 0.318, 22.16], [5.586, 4.452, 22.458], [2.088, 3.077, 23.928], [8.814, 10.12, 16.545], [9.109, 4.246, 20.282], [7.159, 1.418, 18.595], [0.334, 7.039, 23.55], [7.595, 6.879, 17.603], [3.845, 8.06, 19.719], [9.085, 0.631, 23.974], [9.082, 9.486, 20.309], [7.338, 5.564, 22.167], [2.083, 4.45, 22.457], [3.838, 3.04, 21.971], [0.789, 8.162, 13.467], [4.521, 6.022, 11.04], [0.858, 1.855, 17.945], [7.402, 9.282, 18.432], [4.009, 8.758, 15.049], [0.721, 3.403, 16.363], [5.496, 0.042, 18.243], [5.426, 5.462, 17.533], [6.548, 1.793, 13.801], [6.916, 5.09, 14.078], [8.821, 1.73, 13.17], [9.826, 3.381, 14.398], [4.517, 3.172, 14.373], [2.203, 6.575, 12.727], [9.822, 10.029, 13.102], [1.856, 8.108, 15.546], [5.144, 4.004, 16.043], [10.332, 6.762, 15.066], [1.205, 3.811, 13.065], [1.088, 9.918, 11.125]]}, "structure_after_r2SCAN": {"cell_angstrom": [10.5, 10.5, 29.0], "elements": "O O O O O Si Si O Si Si Si Si O O O O O O Si O O O Si O Si Si O Si Si O O O O O O Si O O O O Si O O O O Si Si Si O O O Si Si Si O O O O O O O Si O O O Si O O Si Si O O Hf Hf O Hf Hf O Hf O O O O O Hf O O O O Hf O O Hf Hf Hf Hf Hf O Hf O O Hf Hf O O O O O O O O Hf O O Hf O Hf O O O O O Hf O O Hf O O O O O Hf O O O O Hf O Hf O O O Hf O Sm O O O Dy Sm Sm Sm O O Dy O Dy O O O O O Dy O", "tags": "11100010101011010011110001001100010111001110101101010011110111000111000021212112221112111112212111112221211122222222222121111112212221112112122211111111111111111111", "positions_angstrom": [[7.08, 0.755, 9.258], [1.382, 7.703, 9.719], [8.867, 7.849, 12.106], [3.056, 2.138, 5.139], [9.836, 2.84, 7.431], [6.588, 8.017, 8.388], [8.857, 6.284, 11.599], [6.633, 6.939, 7.184], [2.818, 8.261, 9.208], [5.746, 5.693, 6.696], [6.638, 1.786, 10.467], [9.728, 3.36, 5.877], [7.953, 2.274, 11.241], [2.728, 9.272, 13.101], [7.892, 8.933, 8.233], [2.821, 0.956, 11.241], [4.562, 0.267, 6.306], [6.863, 2.815, 7.371], [5.967, 6.602, 11.178], [1.897, 5.202, 10.602], [5.597, 1.104, 11.531], [6.33, 7.54, 9.912], [1.737, 2.535, 5.972], [1.404, 1.349, 7.048], [3.181, 6.99, 6.551], [0.843, 6.179, 9.809], [0.522, 5.616, 8.38], [4.098, 9.515, 7.172], [8.538, 9.455, 12.022], [5.839, 7.254, 12.667], [2.936, 9.624, 8.324], [5.341, 8.984, 8.062], [10.031, 4.957, 6.002], [8.858, 9.901, 10.485], [1.696, 6.51, 6.15], [1.17, 1.074, 10.977], [3.502, 8.765, 10.621], [9.666, 5.508, 12.762], [3.284, 7.019, 8.186], [5.412, 4.876, 8.057], [2.733, 9.838, 11.597], [0.664, 1.548, 9.52], [3.372, 4.201, 12.546], [1.871, 3.975, 6.741], [0.235, 9.766, 18.417], [6.883, 3.196, 5.777], [0.926, 6.989, 16.182], [3.102, 5.574, 11.737], [3.531, 8.483, 6.05], [2.105, 2.926, 14.611], [0.426, 2.668, 5.016], [6.271, 6.649, 14.133], [5.512, 3.273, 8.171], [0.095, 1.511, 8.004], [9.84, 6.227, 10.359], [7.366, 5.73, 11.286], [0.24, 4.466, 18.383], [0.48, 2.075, 12.034], [6.562, 4.777, 5.647], [4.724, 10.695, 13.885], [7.049, 9.791, 12.575], [8.344, 10.291, 8.978], [9.449, 0.382, 7.906], [4.343, 6.039, 5.971], [8.344, 2.953, 5.169], [6.027, 0.532, 13.01], [5.697, 2.893, 9.714], [5.041, 6.907, 15.134], [0.892, 5.282, 6.842], [4.426, 1.811, 5.929], [4.299, 2.592, 7.352], [5.72, 2.302, 5.081], [7.197, 1.807, 23.47], [0.247, 2.954, 19.78], [1.944, 0.664, 23.89], [0.196, 8.24, 19.737], [3.696, 1.814, 23.47], [5.398, 9.484, 20.147], [8.885, 0.231, 18.488], [1.941, 5.918, 23.898], [0.194, 3.067, 21.891], [8.944, 8.357, 23.839], [5.506, 6.953, 19.646], [8.993, 7.009, 19.735], [3.561, 3.037, 19.763], [5.449, 0.664, 23.893], [3.541, 6.856, 17.973], [1.886, 7.043, 19.952], [1.875, 1.758, 20.194], [7.326, 3.022, 19.737], [9.14, 1.776, 19.819], [0.191, 5.593, 22.083], [3.692, 7.068, 23.467], [1.977, 0.376, 18.734], [8.944, 9.725, 22.361], [8.804, 5.394, 14.662], [7.137, 8.007, 19.82], [3.431, 4.248, 18.19], [8.848, 5.497, 18.327], [7.187, 4.409, 18.308], [8.942, 5.916, 23.9], [0.193, 1.81, 23.47], [5.445, 9.728, 22.364], [5.435, 3.672, 20.206], [5.444, 5.92, 23.897], [1.977, 9.525, 20.264], [9.176, 4.758, 16.441], [1.959, 4.329, 20.251], [7.196, 0.342, 22.072], [5.443, 3.106, 23.844], [8.945, 3.102, 23.853], [1.943, 9.731, 22.361], [1.941, 8.359, 23.833], [0.193, 8.319, 21.88], [7.194, 7.064, 23.47], [0.193, 0.346, 22.075], [8.944, 4.474, 22.378], [7.203, 3.065, 21.891], [5.44, 8.36, 23.839], [3.376, 9.471, 18.083], [3.695, 8.32, 21.881], [3.72, 1.546, 18.454], [2.016, 5.636, 18.505], [0.373, 7.139, 17.733], [1.645, 5.529, 16.298], [7.562, 8.663, 16.353], [5.762, 9.419, 16.157], [7.199, 8.314, 21.883], [3.693, 5.592, 22.084], [7.638, 7.409, 14.664], [3.697, 0.346, 22.077], [5.444, 4.48, 22.375], [1.946, 3.105, 23.845], [8.788, 10.18, 16.478], [8.954, 4.289, 20.194], [7.102, 1.5, 18.47], [0.192, 7.066, 23.467], [7.557, 6.922, 17.467], [3.729, 8.096, 19.621], [8.943, 0.659, 23.891], [8.953, 9.525, 20.234], [7.196, 5.592, 22.083], [1.941, 4.478, 22.374], [3.696, 3.067, 21.888], [0.721, 8.219, 13.35], [4.481, 5.98, 10.952], [0.601, 1.817, 17.924], [7.334, 9.331, 18.326], [3.952, 8.836, 15.013], [0.642, 3.391, 16.286], [5.392, 0.12, 18.076], [5.253, 5.404, 17.263], [6.812, 1.701, 13.806], [6.88, 5.142, 14.094], [8.87, 1.842, 13.122], [9.804, 3.506, 14.297], [4.296, 2.866, 14.189], [2.182, 6.516, 12.693], [9.558, 10.145, 13.065], [1.823, 8.167, 15.479], [4.918, 3.844, 15.801], [10.218, 6.919, 15.056], [1.142, 3.928, 12.988], [1.071, 9.914, 11.25]]}, "notes_on_the_results": {"known_limit": "Where our DFT code holds a lanthanide's 4f shell in the core, it uses pslibrary's PAW files with an added f projector. That projector was set by agreement with VASP, so a repeat in VASP isn't wholly independent. "}, "run_times": ["melt and quench of 2 cells with the learned potential PET-MAD, 64 runs (164 atoms): 3,714 to 6,602 s each on 4 vCPUs (AMD EPYC).", "r²SCAN relaxation in our DFT code, 128 runs (164 atoms): 125 to 1,239 s each on 16 vCPUs (AMD EPYC, Intel Xeon).", "HSE06 single point in our DFT code, 4 runs (164 atoms): 522 to 854 s each on 16 vCPUs (AMD EPYC, Intel Xeon)."]}